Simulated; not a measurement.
{"formula": "La8PTe4S3", "space_group": "R-3m", "property": "vacancy", "of": {"defect": "La vacancy", "site": ["La", "6c", 0, 0, 0.2628], "charge": 0}, "method": {"name": "r²SCAN+rVV10 supercell, relaxed in a fixed cell", "program": "dft", "known_error": "In 25 pure metals the vacancy's energy was 0.3 eV from the measured one on average and up to 1.1 eV off; no alloy or metallic compound was checked, and of magnetic compounds only two oxides, whose O vacancies were 0.3 and 0.9 eV too high."}, "notes": ["It is in a supercell of 64 atoms that repeats every 12.4 Å.", "Its cell was run without spin, so no moment was looked for.", "In the compound the chemical potential of La is at most its element's, and wherever it is lower, the vacancy costs less by as much.", "An element's sites are numbered in the order in which the structure lists them.", "The values leave out spin–orbit coupling."], "structure": {"cell": {"a": 8.639, "c": 21.993}, "sites": [["La", "6c", 0, 0, 0.2628], ["La", "18h", 0.1657, 0.8343, 0.0707], ["P", "3a", 0, 0, 0], ["Te", "3b", 0, 0, 0.5], ["Te", "9d", 0.5, 0, 0.5], ["S", "9e", 0.5, 0, 0]], "relaxed_in": "r²SCAN+rVV10", "starting_structure": "a calculated one from the Alexandria database"}, "values": {"formation_energy_with_its_atom_put_in_its_element_eV": 2.59, "the_same_with_no_atom_moved_eV": 2.73, "element_as": "double hcp La (space group P6_3/mmc)", "change_of_net_moment_muB": null}, "ground_state": {"method": "r²SCAN+rVV10", "program": "dft", "energy_above_hull_meV_per_atom": 0, "magnetic_order": "none"}, "notes_on_the_results": {"notes": ["Of the sites that DFT relaxed, the cheapest is La1.", "Relaxing moves the nearest atoms: 3 S by 0.11 Å outwards; 3 Te by 0.11 Å inwards.", "A learned potential (PET-OMat) gave DFT its first guesses, and found no other low minimum by pushing the atoms around this vacancy. Also relaxed: La2, 0.41 eV higher (its largest move is La's 0.13 Å). That comparison is only on the relaxation's coarser k-points."]}, "run_times": {"this_property": ["The learned potential PET-OMat, relaxations of a supercell with a vacancy (63 atoms, 2 defect positions): 43 s on 16 vCPUs (AMD EPYC).", "r²SCAN+rVV10 relaxation in a fixed cell, 3 runs (3×3×3 k-mesh, 4 steps): from 90 s to 2.6 min (both of those: 63 atoms) on 16 vCPUs (AMD EPYC), summing to 6.1 min.", "r²SCAN+rVV10 single point, 5 runs: from 9 s (16 atoms, 108 k-points) to 2.4 min (63 atoms, 108 k-points) on 16 vCPUs, summing to 5.2 min.", "Together these used 3.2 vCPU-hours.", "Its runs, timed or not, include those on the perfect crystal, but not any shared ones behind its element's energy."]}}